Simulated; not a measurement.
{"formula": "K4TlCe3Se8", "space_group": "R-3m", "property": "relaxed structure and formation energy", "method": {"name": "r²SCAN+rVV10", "program": "dft", "known_error": "On compounds with a large volume per atom in our tests, it missed measured formation enthalpies by 0.06 eV per atom and volumes by 1.7% on average. Its competing phases and elements may have used any of our builds. Put on one zero, their energies agreed within 0.13 meV per atom in nine of ten, but about one magnetic run in fifty ended in another state."}, "notes": ["A learned potential took the relaxation's first steps, and DFT finished it. No distortion of lower symmetry was looked for, except any that an order of spins or orbitals brings, so the crystal may be unstable against one.", "The values with spin–orbit coupling rest on a further run, with no atom moved and the spins started along c. All the others leave it out.", "The hull is built from a list of measured and predicted phases of these elements, in the same method. Most of those were relaxed by a learned potential and then loosely by DFT, which in a few left the potential's cell as it was.", "Without spin–orbit coupling, which lowers free atoms of Tl, Pb, Bi and Po, the cohesive energy is too high.", "The states at the Fermi level are averaged over about 0.1 eV.", "A label such as K1 counts that element's sites, in the structure's order.", "The formation energy is relative to bcc K, hcp Tl, fcc Ce and trigonal Se.", "Our list of phases has no other structure of this formula, so none was compared.", "r²SCAN leaves the 4f electron of trivalent Ce at the Fermi level, which can make an insulator a metal. A partly filled 4f shell has several states in r²SCAN, and a calculation can end in one that is up to 0.1 eV per atom above the lowest.", "r²SCAN+rVV10 can give a metal moments that are too large, or that the real one lacks, and can choose the wrong order.", "The moment on Ce is the spin alone, without the orbital moment, which opposes the spin and is usually larger."], "caution": "Some of these results are doubtful; see the notes after them.", "values": {"formation_energy_eV_per_atom": -1.695, "energy_above_hull_meV_per_atom": 28, "cohesive_energy_eV_per_atom": 4.24, "band_gap_eV": 0.0, "states_at_fermi_level_per_eV_per_atom": 1.01, "unenhanced_sommerfeld_coefficient_mJ_per_K2_per_mol_of_atoms": 2.39, "density_g_per_cm3": 4.8, "volume_Å3_per_atom": 30.54, "magnetic_order": "ferromagnetic", "kind_of_order_is_decided_in_this_method": false, "net_moment_μB_per_formula_unit": 2.32, "formation_energy_with_spin_orbit_eV_per_atom": -1.689, "band_gap_with_spin_orbit_eV": 0.0, "states_at_fermi_level_with_spin_orbit_per_eV_per_atom": 0.98, "dimensions_of_bonding": 3, "is_polar": false, "nearest_neighbours_Å": {"Ce–Se": 2.94, "Tl–Se": 3.02, "K–Se": 3.26}, "neighbours": {"K1": "6 Se at 3.26 Å [KSe₆ octahedron, angles 81 to 99°]", "K2": "6 Se (2 at 3.31 and 4 at 3.33 Å) [KSe₆ octahedron, angles 81 to 99°]", "Tl": "6 Se at 3.02 Å [TlSe₆ octahedron, angles 86 to 94°]", "Ce": "6 Se (4 at 2.94 and 2 at 2.97 Å) [CeSe₆ octahedron, angles 86 to 94°]", "Se1": "3 Ce at 2.97 Å and 3 K at 3.31 Å", "Se2": "2 Ce at 2.94 Å, 1 Tl at 3.02 Å and 3 K (1 at 3.26 and 2 at 3.33 Å)"}, "lowest_mixture_of_other_formulas": [{"formula": "KCeSe2", "space_group": "R-3m", "share_of_atoms": 0.75, "formation_energy_eV_per_atom": -2.028, "structure_is_by_analogy": true}, {"formula": "KTlSe2", "space_group": "I4/mcm", "share_of_atoms": 0.25, "formation_energy_eV_per_atom": -0.808, "structure_is_from": "the Materials Project"}], "energy_above_that_mixture_meV_per_atom": 28}, "structure": {"cell": {"a": 8.647, "c": 22.638}, "sites": [["K", "3a", 0, 0, 0], ["K", "9e", 0.5, 0, 0], ["Tl", "3b", 0, 0, 0.5], ["Ce", "9d", 0.5, 0, 0.5], ["Se", "6c", 0, 0, 0.2376], ["Se", "18h", 0.1627, 0.8373, 0.0959]], "relaxed_in": "r²SCAN+rVV10", "before_relaxation": {"source": "a calculated one from the Alexandria database", "space_group": "R-3m", "cell": {"a": 8.856, "c": 22.64}, "sites": [["K", "3a", 0, 0, 0], ["K", "9e", 0.5, 0, 0], ["Tl", "3b", 0, 0, 0.5], ["Ce", "9d", 0.5, 0, 0.5], ["Se", "6c", 0, 0, 0.236], ["Se", "18h", 0.153, 0.847, 0.0984]]}}, "notes_on_the_results": {"notes": ["Another state ties with parallel spins, which are shown by convention.", "Through its 6 Se, Tl shares edges with 6 Ce. Through its 6 Se, Ce shares edges with 2 Tl and 4 Ce. That count leaves out K.", "The magnetic order is undecided, since the lowest states are too close to rank with confidence.", "The magnetic order is in doubt, since the runs that ranked the orders may have filled the orbitals differently.", "Its Fermi level lies about 0.3 eV below a gap of about 0.5 eV, with 2 holes between them for every 16 atoms."]}, "run_times": {"relaxation_and_ground_state": ["The learned potential PET-MAD, first guess at the structure, which DFT may not use (16 atoms): 14 s on 4 vCPUs (AMD EPYC).", "r²SCAN+rVV10 single point (16 atoms, 25 k-points, spin-polarised): 4.0 min on 4 vCPUs (Intel Xeon).", "r²SCAN+rVV10 single point, 3 runs (spin-polarised, light settings): from 1.8 min (32 atoms, 49 k-points) to 2.5 min (16 atoms, 98 k-points) on 16 vCPUs (Intel Xeon), summing to 6.5 min.", "r²SCAN+rVV10 single point, 2 runs (spin-polarised): 40 min (32 atoms, 256 k-points) and 41 min (16 atoms, 448 k-points) on 32 vCPUs (Intel Xeon).", "r²SCAN+rVV10 relaxation (16 atoms, 108 k-points, spin-polarised, 8 steps): 72 s on 16 vCPUs (Intel Xeon).", "r²SCAN+rVV10 single point (16 atoms, 98 k-points, light settings): 35 s on 4 vCPUs (Intel Xeon).", "r²SCAN+rVV10 single point, 4 runs (spin-polarised): from 29 s (16 atoms, 128 k-points, light settings) to 3.0 min (32 atoms, 64 k-points, light settings) on 16 vCPUs (Intel Xeon), summing to 6.7 min.", "r²SCAN+rVV10 single point, with its SCF unconverged (32 atoms, 256 k-points, spin-polarised): 28 min on 16 vCPUs (Intel Xeon).", "r²SCAN+rVV10 single point with band energies, 2 runs (16 atoms, 448 k-points, spin-polarised): 1.7 min (bands at 38 k-points) and 3.0 min (bands at 60 k-points) on 16 vCPUs (Intel Xeon).", "r²SCAN+rVV10 single point with density of states (16 atoms, 50 k-points, 400-point k-mesh for the density of states, spin-polarised): 32 s on 16 vCPUs (Intel Xeon).", "r²SCAN+rVV10+SOC single point with density of states (16 atoms, 50 k-points, 400-point k-mesh for the density of states): 12 min on 16 vCPUs (Intel Xeon).", "Together these used 59 vCPU-hours."]}}